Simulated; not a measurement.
{"formula": "MnGa2TeSe3", "space_group": "P1", "property": "surface energy and band edges", "of": {"face": "(1 -1 0)", "terminations": ["GaSe2, with Mn at 0.13 Å beneath it as cut", "GaTeSe, with Mn at 1.95 Å beneath it as cut"]}, "method": {"name": "r²SCAN+rVV10 on a slab", "program": "dft"}, "notes": ["The cut breaks 4.5 Ga–Se (2.42 to 2.43 Å) and 2.2 Mn–Te (2.72 Å) bonds per nm², for the two new faces together.", "The slab's two sides differ, so its energy and stress are their means, and any pair of numbers is in the order of the terminations.", "The slab is bare and stoichiometric. A learned potential (PET-OMat) chose its cut.", "The values leave out spin–orbit coupling.", "The remaining notes are on the crystal's structure and ground state.", "Without a U, the gap in r²SCAN+rVV10 of a compound with moments on an open d shell can be several times too narrow.", "r²SCAN+rVV10 can choose the wrong magnetic order, or give one to a crystal that really has none."], "caution": "Some of these results are doubtful; see the notes after them.", "values": {"mean_surface_energy_J_per_m2": null, "ionisation_energy_eV": null, "electron_affinity_eV": null}, "structure": {"cell": {"a": 5.723, "b": 5.824, "c": 6.787, "alpha": 113.96, "beta": 114.34, "gamma": 90.85}, "sites": [["Mn", "1a", 0, 0, 0], ["Ga", "1a", 0.5281, 0.4875, 0.012], ["Ga", "1a", 0.7842, 0.2587, 0.5209], ["Te", "1a", 0.3974, 0.8602, 0.2925], ["Se", "1a", 0.156, 0.1219, 0.7491], ["Se", "1a", 0.626, 0.6048, 0.7459], ["Se", "1a", 0.9085, 0.3944, 0.2776]], "relaxed_in": "r²SCAN+rVV10", "starting_structure": "a calculated one from the Open Quantum Materials Database", "slab": {"atoms": 70, "thickness_A": 20.6, "surface_cell": {"a": 6.79, "b": 13.44, "gamma": 101.4}}}, "ground_state": {"method": "r²SCAN+rVV10", "program": "dft", "energy_above_hull_meV_per_atom": 15, "magnetic_order": "antiferromagnetic"}, "notes_on_the_results": {"notes": ["As cut, the slab has an electric field inside, from a polar cut or from charge that passes between its sides, and it wasn't relaxed. Another termination of this face needn't have one. Such a field tilts a slab's levels, and makes its energy depend on its thickness. So its figures are unreliable, and none is given as a value."], "on_the_method": {"known_error": "None applies, since it gives no value."}}, "run_times": {"this_property": ["The learned potential PET-OMat, first guess at the structure, which DFT may not use (14 atoms): 13 s on 4 vCPUs (AMD EPYC).", "The learned potential PET-OMat, screening and relaxations of candidate slabs, 6 runs (at most 96 atoms): from 70 s (1 face) to 4.6 min (14 faces) on 16 vCPUs (AMD EPYC), summing to 13 min.", "r²SCAN+rVV10 single point, 35 runs (spin-polarised): from 14 s (14 atoms, 30 k-points) to 10 min (70 atoms, 40 k-points, cell with vacuum) on 16 vCPUs (AMD EPYC), summing to 1.8 h.", "r²SCAN+rVV10 relaxation in a fixed cell, 2 runs (spin-polarised, cell with vacuum, 10 steps): 74 s (28 atoms, 6 k-points) and 2.7 min (42 atoms, 8 k-points) on 16 vCPUs (AMD EPYC).", "r²SCAN+rVV10 single point with band energies, 2 runs (spin-polarised): 12 s (14 atoms, 24 k-points, bands at 1 k-point) and 3.6 min (42 atoms, 15 k-points, bands at 22 k-points, cell with vacuum) on 16 vCPUs (AMD EPYC).", "HSE06 single point with band energies (14 atoms, 24 k-points, bands at 5 k-points, spin-polarised): 89 s on 16 vCPUs (AMD EPYC).", "HSE06 single point (28 atoms, 6 k-points, spin-polarised, cell with vacuum): 3.8 min on 16 vCPUs (AMD EPYC).", "Together these used 36 vCPU-hours.", "These runs were for 10 cuts of its faces together."]}}